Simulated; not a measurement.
{"formula": "Er3CuSnS7", "space_group": "P6_3", "property": "point defect", "of": {"defect": "V on Sn's site"}, "method": {"name": "r²SCAN supercell at one k-point, searched from several starting structures in PBEsol, corrected for its size, and set against HSE06's band edges", "program": "VASP 6.6.1, with our DFT code for the band edges and the permittivity, and pydefect 0.10.1 for the correction", "known_error": "Twenty-nine levels of Ti to Cu, nearly all in tetrahedral semiconductors, were 0.2 eV from measured ones on average, but both in gaps of over 3.5 eV were 0.8 too high; formation energies were 0.5 eV off for Schottky and Frenkel pairs, nearly all in halides, and a like calculation of neutral oxygen vacancies was 0.8 eV off."}, "notes": ["Charges from +1 to −3 were calculated, in a supercell of 48 atoms whose images lie 9.6 Å apart. There, at one mean-value k-point, away from Γ, VASP relaxed 28 defect structures with PBEsol, and then, with r²SCAN, the best at each charge that the defect held. A relaxation stops, often at its first step in the second functional, once it is predicted to gain under 4 meV more in the first or 8 meV in the second, and that gain is counted. One that runs out of steps may have up to 50 meV left. The size correction (after Kumagai and Oba) uses a static permittivity of 14.8 to 16.1 by axis.", "The remaining notes are on the crystal's structure and ground state.", "Er is calculated as trivalent, with its 4f electrons held in the core, so their moment and levels are left out. Its PAW file is pslibrary's, regenerated with an added f projector that was set by agreement with VASP.", "r²SCAN puts Cu's and Ag's filled d levels too high, so such a compound's gap is typically 0.6 to 1.1 eV too narrow, and can close.", "The ground state's values with spin–orbit coupling are our DFT code's without it, plus the changes that VASP finds in r²SCAN, since our DFT code can't add it with our PAW files that hold 4f electrons in the core."], "caution": "Some of these results are doubtful; see the notes after them.", "values": {"host_band_gap_eV": 2.48, "stable_charges": [1, 0, -1, -3], "transition_levels": [{"charges": "+1/0", "above_valence_band_eV": 0.87, "below_conduction_band_eV": 1.62}, {"charges": "0/-1", "above_valence_band_eV": 1.23, "below_conduction_band_eV": 1.26}, {"charges": "-1/-3", "above_valence_band_eV": 2.26, "below_conduction_band_eV": 0.22}], "formation_energy_with_fermi_level_at_valence_band_top_eV": {"+1": 0.35, "0": 1.22, "-1": 2.44, "-2": 4.99, "-3": 6.97}, "formation_energy_with_fermi_level_in_mid_gap_eV": 1.2, "growth_for_these_energies": {"favours_the_defect": "most", "chemical_potentials_from_elements_at_0_K_eV": {"V": -2.74, "Sn": -0.48}, "in_equilibrium_with": ["the phases into which the crystal would decompose, in its place", "solid Cu₃SnS₄ from Alexandria", "solid Cu₃VS₄ from the Materials Project"]}, "unpaired_electrons": {"+1": 0, "0": 1, "-1": 2, "-3": 2}, "capture_of_a_carrier": {"charge_before": 0, "captures": "electron", "zero_phonon_line_eV": 1.26, "relaxation_energy_eV": 0.41, "mean_phonon_energy_meV": 35, "huang_rhys_factor": 11.6, "classical_barrier_to_nonradiative_capture_eV": 0.44, "emission_peak_if_radiative_eV": 0.85, "emission_width_at_300_K_eV": 0.37}}, "structure": {"cell": {"a": 9.634, "c": 6.234}, "sites": [["Er", "6c", 0.1553, 0.3604, 0], ["Cu", "2a", 0, 0, 0.1217], ["Sn", "2b", "1/3", "2/3", 0.4358], ["S", "2b", "1/3", "2/3", 0.8182], ["S", "6c", 0.0817, 0.5592, 0.2521], ["S", "6c", 0.1191, 0.2628, 0.5859]], "relaxed_in": "r²SCAN", "starting_structure": "a calculated one from the Materials Project"}, "ground_state": {"method": "r²SCAN", "program": "our DFT code", "energy_above_hull_meV_per_atom": 31, "magnetic_order_without_4f_moments": "none"}, "notes_on_the_results": {"notes": ["Aligned by the mean electrostatic potential, HSE06's valence-band top lies 0.52 eV below r²SCAN's, and its conduction-band bottom 0.17 eV above r²SCAN's, whose gap is 1.80 eV with the supercell's settings. These values leave out spin–orbit coupling, which narrows the ground state's gap by 0.02 eV. The 4f electrons of Er are held in the core, so any band edge, level or trapping that they would bring is left out. Unless it is said below, a deep level stays put while those edges move, so its depth changes by that edge's shift.", "The level (−1/−3) takes more than one electron at once (negative U), and there the charge −2 lies 0.29 eV higher.", "At a charge of +1, it has 4 S at 2.16 to 2.22 Å, where Sn had 4 S at 2.39 Å. At a charge of 0, with one unpaired electron and 85% of the atoms' spin on one V, it has 4 S at 2.22 to 2.28 Å, where Sn had 4 S at 2.39 Å. At a charge of −1, with two unpaired electrons and 91% of the atoms' spin on one V, it has 4 S at 2.30 to 2.34 Å, where Sn had 4 S at 2.39 Å. At a charge of −3, with two unpaired electrons and 88% of the atoms' spin on one V, it has 4 S at 2.30 to 2.40 Å, where Sn had 4 S at 2.39 Å, and lies 0.3 Å off the site, and one S atom has moved 0.7 Å towards the defect's site.", "These energies put the crystal 31 meV per atom above its competing phases of other formulas, so it is taken as level with them, which narrows the chemical potentials' range or fixes them.", "At a charge of 0 the defect can capture an electron from the conduction-band bottom, which frees 1.26 eV. The atoms then move, by 2.7 amu^½ Å in mass-weighted distance, and give 0.41 eV to phonons, so the emission peaks at 0.85 eV. Of that relaxation, 0.15 eV is the correction for the cell's size, mostly for the ions' polarisation beyond it. The motion and its forces are only those within the cell. By the forces that set off that motion, the phonons' mean energy is 35 meV, and so the Huang–Rhys factor is 12. That makes the band 0.28 eV wide at half its height in the cold, and 0.37 eV at 300 K. The two states' parabolas cross 0.44 eV up, which is the classical barrier to capture without light. Any error in HSE06's gap passes into these energies. Stiff modes rule the phonons' mean energy, so the Huang–Rhys factor is a lower bound. This isn't the light of a transition within V's own d or f shells, which wasn't calculated. The electron is taken from its band's edge, though by this method it first traps itself in this crystal, by perhaps 0.24 eV, which would lower the zero-phonon line by as much. In our tests in GaN, this method's emission peaks were 0.15 to 0.9 eV too low.", "Where V has a partly filled d or f shell, its levels are less sure, since r²SCAN misplaces such a shell. That near the conduction-band bottom, and at so high a charge, (−1/−3) may not lie in the gap at all, given the error of the correction for the cell's size.", "With the Fermi level less than 0.16 eV below the conduction-band bottom its energy is below zero, so it would form until it had pushed the Fermi level back.", "By this method, the last electron at a charge of −3 is bound hardly more deeply, if at all, than one that traps itself in the perfect crystal, which gains perhaps 0.24 eV with its self-interaction avoided. So it may belong or pass to the host, and that charge may not be stable. Only the nearest neighbours are listed, so longer bonds may be left out. HSE06 often makes so wide a gap too narrow, by a few tenths of an eV or, in the widest, by over 2 eV, so levels may lie further from one edge or both than is given, and one just inside the true gap may be missed. The edges' error also passes into the formation energies of charged states, and of those with a shallow or localised carrier."]}, "run_times": {"this_property": ["Our DFT code, r²SCAN single point (24 atoms, 36 k-points): 29 s on 4 vCPUs (Intel Xeon).", "Our DFT code, HSE06 single point with band energies (24 atoms, 36 k-points, bands at 2 k-points): 4.6 min on 16 vCPUs (AMD EPYC).", "Our DFT code, r²SCAN single point with band energies (24 atoms, 45 k-points, bands at 4 k-points): 57 s on 4 vCPUs (Intel Xeon).", "Our DFT code, r²SCAN DFPT Γ-point phonons, permittivity and Born charges with their ground state (24 atoms, 45 k-points, 288-point k-mesh for the field's response in a reduced basis): 19 min on 16 vCPUs (AMD EPYC).", "pydefect, finite-size charge corrections, 32 runs: 2 to 3 s each on 4 vCPUs (AMD EPYC), summing to 74 s.", "Its runs, timed or not, include those on the perfect crystal, and any on an element, but not those behind its hull of competing phases."]}}